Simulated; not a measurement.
{"formula": "Rb2CdFeCl6", "space_group": "C2/m", "property": "relaxed structure and formation energy", "method": {"name": "r²SCAN+U+rVV10 (U = 2.5 eV on Fe)", "program": "dft", "known_error": "On oxides and halides with a U in our tests, it missed measured formation enthalpies by 0.03 eV per atom and volumes by 2% on average. Its competing phases and elements may have used any of our builds. Put on one zero, their energies agreed within 0.13 meV per atom in nine of ten, but about one magnetic run in fifty ended in another state."}, "notes": ["A learned potential took the relaxation's first steps, and DFT finished it. No distortion of lower symmetry was looked for, except any that an order of spins or orbitals brings, so the crystal may be unstable against one.", "The hull is built from a list of measured and predicted phases of these elements, in the same method. Most of those were relaxed by a learned potential and then loosely by DFT, which in a few left the potential's cell as it was.", "The energies of the metals with a U, and of O₂, F₂ and Cl₂, each have a shift that is fitted to measured formation enthalpies.", "A label such as Rb1 counts that element's sites, in the structure's order.", "The formation energy is relative to bcc Rb, hcp Cd, Fe's fitted energy and Cl₂'s fitted energy.", "Our list of phases has no other structure of this formula, so none was compared.", "Its gap is called direct or indirect in the zone of the magnetic cell, which is twice as large as the crystal's primitive cell and folds its bands.", "In our tests on five chlorides and bromides, the gap in r²SCAN with a U was up to 1.5 eV too narrow.", "r²SCAN+U+rVV10 can choose the wrong magnetic order, or give one to a crystal that really has none.", "With a U, an order of the d orbitals can distort a crystal far more than it really does."], "caution": "Some of these results are doubtful; see the notes after them.", "values": {"formation_energy_eV_per_atom": -1.707, "energy_above_hull_meV_per_atom": 14, "band_gap_eV": 3.09, "gap_is_direct": true, "least_direct_gap_eV": 3.09, "density_g_per_cm3": 3.49, "volume_Å3_per_atom": 26.23, "magnetic_order": "antiferromagnetic", "kind_of_order_is_decided_in_this_method": true, "net_moment_μB_per_formula_unit": 0.0, "dimensions_of_bonding": 3, "is_polar": false, "nearest_neighbours_Å": {"Fe–Cl": 2.47, "Cd–Cl": 2.58, "Rb–Cl": 3.26}, "neighbours": {"Rb1": "10 Cl at 3.26 to 3.68 Å [2 more Cl at 4.22 Å]", "Rb2": "11 Cl at 3.34 to 3.75 Å [1 more Cl at 4.46 Å]", "Cd": "6 Cl at 2.58 to 2.66 Å [CdCl₆ octahedron, angles 82 to 98°]", "Fe1 and Fe2": "6 Cl at 2.47 to 2.54 Å [FeCl₆ octahedron]", "Cl1 and Cl3": "1 Fe at 2.47 to 2.48 Å, 1 Cd at 2.58 to 2.59 Å (Fe–Cl–Cd 151 to 163°) and 3 Rb at 3.26 to 3.75 Å", "Cl2 and Cl4": "1 Fe at 2.48 to 2.54 Å, 1 Cd at 2.62 to 2.66 Å (Fe–Cl–Cd 77 to 78°) and 4 Rb at 3.34 to 3.68 Å"}, "shortest_distances_of_other_pairs_Å": {"Cd–Fe": 3.22}, "lowest_mixture_of_other_formulas": [{"formula": "RbCdCl3", "space_group": "Pnma", "share_of_atoms": 0.5, "formation_energy_eV_per_atom": -1.762, "structure_is_from": "the Materials Project"}, {"formula": "RbFeCl3", "space_group": "C2/c", "share_of_atoms": 0.5, "formation_energy_eV_per_atom": -1.681, "structure_is_from": "the Materials Project"}], "energy_above_that_mixture_meV_per_atom": 14}, "structure": {"cell": {"a": 12.294, "b": 7.068, "c": 12.707, "beta": 108.17}, "sites": [["Rb", "4i", 0.1276, 0, 0.3935], ["Rb", "4i", 0.3016, 0, 0.8615], ["Cd", "4i", 0.4003, 0, 0.2337], ["Fe", "2a", 0, 0, 0], ["Fe", "2d", 0, 0.5, 0.5], ["Cl", "4i", 0.1791, 0, 0.1567], ["Cl", "4i", 0.3871, 0, 0.6366], ["Cl", "8j", 0.0797, 0.2448, 0.9044], ["Cl", "8j", 0.1228, 0.253, 0.6167]], "relaxed_in": "r²SCAN+U+rVV10 (U = 2.5 eV on Fe)", "before_relaxation": {"source": "a calculated one from the Open Quantum Materials Database", "space_group": "R-3m", "cell": {"a": 7.204, "c": 36.188}, "sites": [["Rb", "6c", 0, 0, 0.125], ["Rb", "6c", 0, 0, 0.2912], ["Cd", "6c", 0, 0, 0.4135], ["Fe", "3a", 0, 0, 0], ["Fe", "3b", 0, 0, 0.5], ["Cl", "18h", 0.1603, 0.8397, 0.0397], ["Cl", "18h", 0.1632, 0.8368, 0.4604]]}}, "notes_on_the_results": {"notes": ["The crystal's relaxation began in space group R-3m with 20 atoms in the primitive cell, and didn't keep that symmetry.", "Through its 6 Cl, Cd shares a face with 1 Fe, and corners with 3 Fe. Through its 6 Cl, Fe1 shares corners with 6 Cd. Through its 6 Cl, Fe2 shares faces with 2 Cd. That count leaves out Rb.", "Occupations of the d shells' natural orbitals, out of 1 for each spin, with U = 2.5 eV on Fe: Fe1, majority 1.00 × 3, 0.99 × 2 and minority 0.99, 0.12, 0.10, 0.03 × 2; Fe2, majority 1.00 × 5 and minority 0.99, 0.13, 0.10, 0.03 × 2.", "The electrons with a U may settle in several states, and this is the lowest that a search found in this cell. The orbitals with a U have less symmetry than the starting structure, and the atoms were free to follow."]}, "run_times": {"relaxation_and_ground_state": ["The learned potential PET-OMat, first guess at the structure, which DFT may not use (20 atoms): 17 s on 4 vCPUs (Intel Xeon).", "r²SCAN+U+rVV10 single point (20 atoms, 25 k-points, spin-polarised): 94 s on 4 vCPUs (Intel Xeon).", "r²SCAN+U+rVV10 search for the lowest filling of the orbitals, 2 runs (20 atoms, 4 k-points, spin-polarised, light settings): 7.3 to 13 min each on 4 vCPUs (Intel Xeon).", "r²SCAN+U+rVV10 search for the lowest filling of the orbitals (40 atoms, 2 k-points, spin-polarised, light settings): 3.4 min on 16 vCPUs (Intel Xeon).", "r²SCAN+U+rVV10 single point, 4 runs (20 atoms): from 31 s (15 k-points, light settings) to 47 s (25 k-points, spin-polarised) on 4 vCPUs (Intel Xeon), summing to 2.4 min.", "r²SCAN+U+rVV10 single point, 20 runs (spin-polarised): from 11 s (20 atoms, 16 k-points, light settings) to 87 s (40 atoms, 54 k-points) on 16 vCPUs, summing to 11 min.", "r²SCAN+U+rVV10 relaxation, 3 runs (20 atoms, spin-polarised): from 31 s (25 k-points, 5 steps) to 51 s (24 k-points, 10 steps) on 16 vCPUs (Intel Xeon), summing to 1.9 min.", "r²SCAN+U+rVV10 single point with band energies, 2 runs (40 atoms, 54 k-points, spin-polarised): 88 s (bands at 8 k-points) and 3.2 min (bands at 76 k-points) on 16 vCPUs (Intel Xeon).", "Together these used 7.1 vCPU-hours."]}}